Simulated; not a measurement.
{"property": "binding energies and charge levels of a defect pair", "host": "monoclinic ZrO₂", "formula": "ZrO2", "space_group": "P2_1/c", "defect": "Cl on a site of O next to an interstitial O", "symbol": "Cl_O–O_i", "method": "The defects' values and the gaps are calculated by DFT, and not measured. The main ones are the hybrid HSE06's, with PBE0's and r²SCAN's beside them where those were obtained. The program is the DFT code, a plane-wave PAW code, at 420 eV, with one mean-value k-point in each supercell. In every functional the cell is held at r²SCAN's lattice, and the host's sites and the distances between them are r²SCAN's. At each charge r²SCAN relaxed many starts in the small cell (sites, bonds made or broken, spins and random moves), and the best of those in the main cell. HSE06 then relaxed the best few at the charges that might be stable, with further starts where a carrier might settle on one atom. PBE0, whose gap is wider, relaxed HSE06's lowest states again. Charged cells have Kumagai and Oba's correction (Phys. Rev. B 89, 195205), by our own code, with the static permittivity. Band edges are the perfect crystal's in the same functional, a hybrid's from a coarse mesh plus r²SCAN's change to a fine one, and they aren't shifted to the measured gap. As a check of the size, r²SCAN's lowest structures were relaxed again in the large cell. There is no spin–orbit coupling, dispersion term or vibrational energy. Each run's spin is collinear and fixed. Open shells with no net spin were tried only on dangling bonds in a covalent crystal, or where some moments had turned over by themselves. Holes on separate anions were mostly tried only with parallel spins, so their net spin is undecided.", "known_error": "Against 60 measured levels of pairs, most of them in Si and none a deep one in an oxide, this method's HSE06 missed by 0.09 eV on average and by at most 0.42, so close levels or spins may be in the wrong order, and 14 of the 60 came out metastable or at or beyond a band's edge. Against 18 measured binding energies HSE06 missed by 0.21 eV on average and by at most 0.74, nearly always binding too strongly. Other functionals' values weren't checked against measurements. Levels in wide-gap oxides and nitrides are probably less sure, since they move with the share of exact exchange. The large cell moved about 95% of r²SCAN's levels and bindings by 0.09 eV or less, though it tends to move a layered host's further. Searching 61 defects again, with three times the random moves, found a lower state in HSE06 for 5 of them, by 0.2 to 0.5 eV, and at 7 of 183 stable charges.", "definitions": "The two parts are nearest neighbours of their kinds of site, and an interstitial lies beside its partner or on an atom beside it. A binding energy is the separate parts' energy less the pair's, so it's positive where they attract. At a fixed charge the parts share it in the cheapest way that their counted states allow, which may leave a hole (h⁺) or an electron (e⁻) to the crystal. At a given Fermi level each has its own stable charge, and electrons come and go at that level. A neutral defect is the lowest of its neutral state and its charged ones with their carriers given to the crystal, at the band's edge or self-trapped. Each charge has the lowest sites, shape and spin that were found for it, so a level may join states on unlike sites. Levels are thermodynamic. Stable charges, structures and unlabelled values are HSE06's. A level at or just beyond an edge is of a localised state, and may lie inside the real gap, above all where HSE06's is too narrow. Another functional's values are for the same charges, from its own valence band, and may lie outside its own gap. They're left out where no such state was obtained in it, or its lowest isn't counted. A state isn't counted if a carrier has over 30% of its weight spread on the far half of the atoms, so shallow, hydrogen-like levels are missing, and such a donor or acceptor shows as charged across the gap. Nor is one in which the host breaks down at an extreme charge, by joining its anions with more holes than the parts bring or by further atoms leaving their sites, though most that have a milder charge's shape do count, as do most pairs with v_O at +2. Such states weren't searched in full. A state's energy is its cell's less the perfect cell's, with its electrons exchanged at the valence band's top and no reservoir for its atoms. Its nearest atoms are in Å from its middle. An atom's moment is the spin in its share of the cell, which can be a neighbour's dangling bond's. A small v is a vacancy.", "notes_with_values_in_HSE06_unless_they_name_another_method": ["Some of these results are doubtful; see the notes after them."], "band_gap_eV": {"HSE06": 5.21, "PBE0": 5.97, "r2SCAN": 4.16}, "binding_energies": {"at_fixed_charge": [{"reaction": "Cl_O(+3) + O_i(+2) → Cl_O–O_i(+5)", "doubt": "Undecided, since in HSE06 it would move by -0.5 eV with the rearranged states that aren't counted.", "binding_eV": {"HSE06": 0.05, "PBE0": 0.03, "r2SCAN": 0.07, "r2SCAN_in_the_large_cell": 0.07}}, {"reaction": "Cl_O(+1) + O_i(+2) → Cl_O–O_i(+3)", "binding_eV": {"HSE06": 0.46, "PBE0": 0.44, "r2SCAN": 0.61, "r2SCAN_in_the_large_cell": 0.65}}, {"reaction": "Cl_O(+1) + O_i(0) → Cl_O–O_i(+1)", "binding_eV": {"HSE06": 0.26, "PBE0": 0.26, "r2SCAN": 0.26, "r2SCAN_in_the_large_cell": 0.27}}, {"reaction": "Cl_O(+1) + O_i(-2) → Cl_O–O_i(-1)", "binding_eV": {"HSE06": 0.98, "PBE0": 0.98, "r2SCAN": 0.9, "r2SCAN_in_the_large_cell": 0.92}}, {"reaction": "Cl_O(0) + O_i(-2) → Cl_O–O_i(-2)", "binding_eV": {"HSE06": 0.74, "PBE0": 0.74, "r2SCAN": 0.67, "r2SCAN_in_the_large_cell": 0.67}}], "by_fermi_level_in_HSE06": [{"fermi_level": "the host's own trapped hole's", "reaction": "Cl_O(+3) + O_i(+2) → Cl_O–O_i(+5)", "doubt": "Undecided, since in HSE06 it would move by -0.5 eV with the rearranged states that aren't counted.", "binding_eV": {"HSE06": 0.05}}, {"fermi_level": "mid-gap", "reaction": "Cl_O(+1) + O_i(-2) → Cl_O–O_i(-1)", "binding_eV": {"HSE06": 0.98}}, {"fermi_level": "the conduction band's bottom", "reaction": "Cl_O(-1) + O_i(-2) → Cl_O–O_i(-2) + e⁻", "binding_eV": {"HSE06": 0.63}}], "between_neutral_defects_in_HSE06": {"binding_eV": {"HSE06": 2.63}, "with_their_carriers_in_the_crystal": []}}, "stable_charges_in_HSE06": [5, 3, 1, -1, -2], "charge_transition_levels": [{"transition": "(+5/+3)", "above_valence_band_eV": {"HSE06": 0.35, "PBE0": 0.73, "r2SCAN": -0.46, "r2SCAN_in_the_large_cell": -0.46}, "below_conduction_band_in_HSE06_eV": 4.86}, {"transition": "(+3/+1)", "above_valence_band_eV": {"HSE06": 1.08, "PBE0": 1.44, "r2SCAN": 0.41, "r2SCAN_in_the_large_cell": 0.43}, "below_conduction_band_in_HSE06_eV": 4.13}, {"transition": "(+1/-1)", "above_valence_band_eV": {"HSE06": 2.12, "PBE0": 2.5, "r2SCAN": 1.34, "r2SCAN_in_the_large_cell": 1.34}, "below_conduction_band_in_HSE06_eV": 3.09}, {"transition": "(-1/-2)", "above_valence_band_eV": {"HSE06": 5.09, "PBE0": 5.5, "r2SCAN": 4.28, "r2SCAN_in_the_large_cell": 4.29}, "below_conduction_band_in_HSE06_eV": 0.11}], "levels_of_metastable_charges_between": [{"transition": "(+5/+4)", "above_valence_band_eV": {"HSE06": 0.79}, "below_conduction_band_in_HSE06_eV": 4.42}, {"transition": "(+3/+2)", "above_valence_band_eV": {"HSE06": 1.52, "r2SCAN": 0.75}, "below_conduction_band_in_HSE06_eV": 3.69}, {"transition": "(+2/+1)", "above_valence_band_eV": {"HSE06": 0.63, "r2SCAN": 0.07}, "below_conduction_band_in_HSE06_eV": 4.57}, {"transition": "(+1/0)", "above_valence_band_eV": {"HSE06": 2.48, "r2SCAN": 1.64}, "below_conduction_band_in_HSE06_eV": 2.73}, {"transition": "(0/-1)", "above_valence_band_eV": {"HSE06": 1.76, "r2SCAN": 1.04}, "below_conduction_band_in_HSE06_eV": 3.45}], "parts_alone": {"Cl_O": {"stable_charges_in_HSE06": [3, 1, 0, -1], "charge_transition_levels": [{"transition": "(+3/+1)", "above_valence_band_eV": {"HSE06": 0.55, "PBE0": 0.93, "r2SCAN": -0.18, "r2SCAN_in_the_large_cell": -0.17}, "below_conduction_band_in_HSE06_eV": 4.65}, {"transition": "(+1/0)", "above_valence_band_eV": {"HSE06": 4.86, "PBE0": 5.26, "r2SCAN": 4.05, "r2SCAN_in_the_large_cell": 4.04}, "below_conduction_band_in_HSE06_eV": 0.35}, {"transition": "(0/-1)", "above_valence_band_eV": {"HSE06": 5.1, "PBE0": 5.52, "r2SCAN": 4.22, "r2SCAN_in_the_large_cell": 4.22}, "below_conduction_band_in_HSE06_eV": 0.11}], "levels_of_metastable_charges_between": [{"transition": "(+3/+2)", "above_valence_band_eV": {"HSE06": 0.73, "PBE0": 1.1, "r2SCAN": -0.15, "r2SCAN_in_the_large_cell": -0.14}, "below_conduction_band_in_HSE06_eV": 4.48}, {"transition": "(+2/+1)", "above_valence_band_eV": {"HSE06": 0.37, "PBE0": 0.75, "r2SCAN": -0.22, "r2SCAN_in_the_large_cell": -0.21}, "below_conduction_band_in_HSE06_eV": 4.83}]}, "O_i": {"stable_charges_in_HSE06": [2, 0, -2], "charge_transition_levels": [{"transition": "(+2/0)", "above_valence_band_eV": {"HSE06": 0.97, "PBE0": 1.35, "r2SCAN": 0.23, "r2SCAN_in_the_large_cell": 0.24}, "below_conduction_band_in_HSE06_eV": 4.24}, {"transition": "(0/-2)", "above_valence_band_eV": {"HSE06": 2.48, "PBE0": 2.86, "r2SCAN": 1.66, "r2SCAN_in_the_large_cell": 1.66}, "below_conduction_band_in_HSE06_eV": 2.73}], "levels_of_metastable_charges_between": [{"transition": "(+2/+1)", "above_valence_band_eV": {"HSE06": 1.0, "PBE0": 1.39, "r2SCAN": 0.15, "r2SCAN_in_the_large_cell": 0.15}, "below_conduction_band_in_HSE06_eV": 4.21}, {"transition": "(+1/0)", "above_valence_band_eV": {"HSE06": 0.95, "PBE0": 1.32, "r2SCAN": 0.32, "r2SCAN_in_the_large_cell": 0.33}, "below_conduction_band_in_HSE06_eV": 4.26}, {"transition": "(0/-1)", "above_valence_band_eV": {"HSE06": 2.93, "PBE0": 3.31, "r2SCAN": 2.01, "r2SCAN_in_the_large_cell": 2.02}, "below_conduction_band_in_HSE06_eV": 2.28}, {"transition": "(-1/-2)", "above_valence_band_eV": {"HSE06": 2.03, "PBE0": 2.42, "r2SCAN": 1.32, "r2SCAN_in_the_large_cell": 1.31}, "below_conduction_band_in_HSE06_eV": 3.17}]}}, "states": [{"method": "HSE06", "charge": 5, "stable_for_fermi_levels_eV": [0.0, 0.35], "net_spin_μB": 0, "structure": "One Cl lies between the sites, with 4 O at 1.63 to 2.13 Å and 4 Zr at 2.56 to 3.09 Å. Of the host's other atoms, these have drawn together: O–O from 2.80 to 1.45 Å. Of the host's other atoms, these have drawn apart: O–Zr from 2.16 to 3.14 Å.", "energy_eV": {"HSE06": -1080.831}, "of_which_Kumagai_Oba_correction_eV": 2.441, "nearest_atoms": ["Cl 0.00 0.00 0.00", "O 0.33 1.46 -0.66", "O -0.02 -0.83 -1.44", "O -0.50 -1.80 0.97", "O -0.02 0.92 1.92", "Zr 2.06 0.10 -1.52", "Zr -1.85 -0.27 1.79", "O -2.39 1.27 0.29", "O 2.45 -1.35 -0.03", "O 0.22 3.83 -2.00", "O 0.30 3.37 -3.37"], "next_state_found": {"method": "HSE06", "higher_by_eV": {"HSE06": 0.17}, "net_spin_μB": 0, "structure": "One Cl lies between the sites, with 3 O at 1.64 to 2.06 Å and 4 Zr at 2.55 to 3.08 Å. Of the host's other atoms, these have drawn together: O–O from 2.80 to 1.45 Å. Of the host's other atoms, these have drawn apart: Zr–O from 2.16 to 3.17 Å."}}, {"method": "HSE06", "charge": 4, "stable_for_fermi_levels_eV": null, "net_spin_μB": 1, "structure": "One Cl lies between the sites, with 2 O at 1.68 to 2.19 Å and 3 Zr at 2.49 to 2.96 Å. One O lies between the sites, with 1 O at 1.31 Å and 2 Zr at 2.25 to 2.79 Å. A 3-fold site of O is empty, 1.60 Å from the Cl and 1.64 Å from the O. Those two atoms are 2.92 Å apart. Its largest moments, in μB, are 0.55 on O and 0.36 on O.", "energy_eV": {"HSE06": -1080.043}, "of_which_Kumagai_Oba_correction_eV": 1.758}, {"method": "HSE06", "charge": 3, "stable_for_fermi_levels_eV": [0.35, 1.08], "net_spin_μB": 0, "structure": "One Cl lies between the sites, with 4 O at 1.67 to 2.10 Å and 4 Zr at 2.56 to 3.07 Å.", "energy_eV": {"HSE06": -1080.14}, "of_which_Kumagai_Oba_correction_eV": 1.107, "nearest_atoms": ["Cl 0.00 0.00 0.00", "O -0.35 1.49 0.66", "O 0.02 -0.81 1.46", "O 0.47 -1.76 -0.94", "O 0.01 0.88 -1.91", "Zr -2.05 0.13 1.54", "Zr 1.87 -0.25 -1.77", "O 2.43 1.27 -0.29", "O -2.44 -1.35 0.05"], "next_state_found": {"method": "HSE06", "higher_by_eV": {"HSE06": 0.33}, "net_spin_μB": 0, "structure": "One Cl lies between the sites, with 2 O at 1.70 to 2.20 Å and 4 Zr at 2.55 to 2.96 Å. One O lies between the sites, with 1 O at 1.44 Å and 3 Zr at 2.20 to 2.66 Å. A 3-fold site of O is empty, 1.55 Å from the Cl and 1.57 Å from the O. Those two atoms are 2.82 Å apart."}}, {"method": "HSE06", "charge": 2, "stable_for_fermi_levels_eV": null, "net_spin_μB": 1, "structure": "One Cl lies between the sites, with 2 O at 1.71 to 2.01 Å and 4 Zr at 2.49 to 3.05 Å. Its largest moments, in μB, are 0.55 on O, 0.26 on Cl and 0.11 on O.", "energy_eV": {"HSE06": -1078.624}, "of_which_Kumagai_Oba_correction_eV": 0.583}, {"method": "HSE06", "charge": 1, "stable_for_fermi_levels_eV": [1.08, 2.12], "net_spin_μB": 0, "structure": "One Cl lies 0.88 Å from a 3-fold site of O, with 4 Zr at 2.45 to 2.96 Å and 8 O at 2.59 to 2.90 Å. One O lies between the sites, with 1 O at 1.45 Å and 2 Zr at 2.13 to 2.25 Å. Those two atoms are 2.85 Å apart.", "energy_eV": {"HSE06": -1077.99}, "of_which_Kumagai_Oba_correction_eV": 0.203, "nearest_atoms": ["O 0.26 -0.74 -1.19", "Cl -0.26 0.74 1.19", "O 0.70 -0.19 -2.45", "Zr -0.80 1.09 -1.41", "Zr 2.21 -1.66 -1.85", "Zr -1.32 -1.46 1.30", "Zr 2.04 1.53 0.78", "O 0.76 3.11 1.44", "O 1.07 -3.25 -1.16", "O -0.56 -0.81 3.32", "O -2.29 -0.17 -0.40", "O -1.85 2.56 -0.24", "O 2.89 -0.11 -0.46", "O -1.81 -0.09 -3.05", "O 1.00 2.06 -1.03", "O -2.80 -0.15 2.23", "O -2.27 2.43 2.41", "Zr -1.58 0.91 3.83", "O 2.45 -0.05 2.17"], "next_state_found": {"method": "HSE06", "higher_by_eV": {"HSE06": 0.08}, "net_spin_μB": 0, "structure": "One Cl lies 0.77 Å from a 3-fold site of O, with 3 Zr at 2.45 to 2.61 Å and 9 O at 2.59 to 3.08 Å. One O lies 0.73 Å from a 3-fold site of O, with 1 O at 1.44 Å and 3 Zr at 2.18 to 2.44 Å. Those two atoms are 2.70 Å apart."}}, {"method": "HSE06", "charge": 0, "stable_for_fermi_levels_eV": null, "net_spin_μB": 1, "structure": "One Cl lies between the sites, with 6 O at 2.16 to 2.75 Å and 4 Zr at 2.50 to 3.05 Å. Its largest moments, in μB, are 0.68 on O and 0.21 on Cl.", "energy_eV": {"HSE06": -1075.508}, "of_which_Kumagai_Oba_correction_eV": 0}, {"method": "HSE06", "charge": -1, "stable_for_fermi_levels_eV": [2.12, 5.09], "net_spin_μB": 0, "structure": "One O lies between the sites, with 3 Zr at 2.11 to 2.18 Å, 4 O at 2.37 to 2.64 Å and 1 Cl at 2.63 Å. One Cl lies between the sites, with 4 Zr at 2.46 to 2.84 Å and 8 O at 2.52 to 2.96 Å. A 3-fold site of O is empty, 1.49 Å from the O and 1.17 Å from the Cl. Those two atoms are 2.63 Å apart.", "energy_eV": {"HSE06": -1073.752}, "of_which_Kumagai_Oba_correction_eV": -0.072, "nearest_atoms": ["O -0.25 -0.96 0.94", "Cl 0.31 0.80 -0.92", "Zr 0.62 0.70 1.90", "Zr 1.09 -1.52 -0.69", "Zr -1.89 -1.62 2.20", "Zr -2.04 1.37 -0.33", "O -0.73 -0.19 3.13", "O -1.05 1.91 1.46", "O -0.84 3.05 -0.96", "O 2.28 -0.30 0.92", "O 0.48 -0.94 -2.84", "O -0.59 -2.56 -1.12", "O -1.06 -3.39 1.60", "O 2.30 2.33 -1.99", "Zr 1.54 0.78 -3.35", "O 1.83 2.43 0.69", "O 2.73 -0.29 -1.72", "O -2.94 -0.21 0.91", "O 1.85 -2.91 0.69", "O -2.47 -0.22 -1.70", "O -0.19 1.91 -3.62"], "next_state_found": {"method": "HSE06", "higher_by_eV": {"HSE06": 0.14}, "net_spin_μB": 0, "structure": "One Cl lies between the sites, with 4 Zr at 2.43 to 2.66 Å and 8 O at 2.46 to 2.96 Å. One O lies between the sites, with 3 Zr at 2.14 to 2.30 Å, 4 O at 2.43 to 2.68 Å and 1 Cl at 2.53 Å. A 3-fold site of O is empty, 1.34 Å from the Cl and 1.32 Å from the O. Those two atoms are 2.53 Å apart."}}, {"method": "HSE06", "charge": -2, "stable_for_fermi_levels_eV": [5.09, 5.21], "net_spin_μB": 1, "structure": "One O lies between the sites, with 3 Zr at 2.10 to 2.19 Å, 4 O at 2.37 to 2.64 Å and 1 Cl at 2.65 Å. One Cl lies between the sites, with 4 Zr at 2.46 to 2.79 Å and 8 O at 2.53 to 2.94 Å. A 3-fold site of O is empty, 1.58 Å from the O and 1.11 Å from the Cl. Those two atoms are 2.65 Å apart. Its largest moments, in μB, are 0.42 on Zr.", "energy_eV": {"HSE06": -1068.657}, "of_which_Kumagai_Oba_correction_eV": -0.022, "nearest_atoms": ["O -0.18 -1.00 0.98", "Cl 0.25 0.81 -0.92", "Zr 0.60 0.75 1.84", "Zr -1.89 -1.58 2.15", "Zr 1.10 -1.49 -0.72", "O -0.76 -0.12 3.10", "Zr -2.07 1.49 -0.36", "O -0.78 3.11 -1.04", "O -1.06 1.99 1.43", "O 2.29 -0.26 0.87", "O -1.08 -3.37 1.57", "O 0.48 -0.90 -2.88", "O -0.61 -2.50 -1.14", "O 1.82 2.46 0.64", "Zr 1.54 0.80 -3.39", "O 2.29 2.35 -2.03", "O 1.85 -2.88 0.65", "O 2.72 -0.26 -1.76", "O -2.94 -0.22 0.87", "O -0.18 1.94 -3.67", "O -2.51 -0.18 -1.78"], "next_state_found": {"method": "HSE06", "higher_by_eV": {"HSE06": 0.14}, "net_spin_μB": 1, "structure": "One O lies between the sites, with 4 Zr at 2.12 to 2.60 Å, 4 O at 2.41 to 2.69 Å and 1 Cl at 2.52 Å. One Cl lies between the sites, with 4 Zr at 2.47 to 3.01 Å and 8 O at 2.51 to 3.01 Å. A 3-fold site of O is empty, 1.06 Å from the O and 1.48 Å from the Cl. Those two atoms are 2.52 Å apart. Its largest moments, in μB, are 0.51 on Zr."}}, {"method": "HSE06", "charge": -3, "stable_for_fermi_levels_eV": null, "net_spin_μB": 0, "structure": "One O lies between the sites, with 3 Zr at 2.09 to 2.18 Å, 4 O at 2.37 to 2.64 Å and 1 Cl at 2.66 Å. One Cl lies between the sites, with 4 Zr at 2.46 to 2.82 Å and 8 O at 2.51 to 2.93 Å. A 3-fold site of O is empty, 1.62 Å from the O and 1.07 Å from the Cl. Those two atoms are 2.66 Å apart.", "energy_eV": {"HSE06": -1063.313}, "of_which_Kumagai_Oba_correction_eV": 0.144}, {"method": "HSE06", "charge": -4, "stable_for_fermi_levels_eV": null, "net_spin_μB": 1, "structure": "One O lies between the sites, with 4 Zr at 2.09 to 2.74 Å and 4 O at 2.32 to 2.56 Å. One O lies between the sites, with 4 Zr at 2.18 to 2.31 Å and 7 O at 2.32 to 2.77 Å. One Cl lies 0.32 Å from a 3-fold site of O, with 3 Zr at 2.43 to 2.54 Å and 8 O at 2.67 to 3.12 Å. A 3-fold site of O is empty, 1.31 Å from the O, 1.02 Å from the O and 5.32 Å from the Cl. Of the host's other atoms, these have drawn together: Zr–Zr from 3.49 to 2.82 Å. Its largest moments, in μB, are 0.35 on Zr.", "energy_eV": {"HSE06": -1057.124}, "of_which_Kumagai_Oba_correction_eV": 0.535}, {"method": "HSE06", "charge": -5, "stable_for_fermi_levels_eV": null, "net_spin_μB": 0, "structure": "One Cl lies 0.58 Å from a 3-fold site of O, with 3 Zr at 2.45 to 2.65 Å and 9 O at 2.65 to 3.10 Å. One O lies between the sites, with 3 Zr at 2.08 to 2.12 Å and 5 O at 2.34 to 2.61 Å. Those two atoms are 4.47 Å apart. Of the host's other atoms, these have drawn together: O–Zr from 3.75 to 2.75 Å.", "energy_eV": {"HSE06": -1051.635}, "of_which_Kumagai_Oba_correction_eV": 0.883}], "search": {"charges_tried": [-5, -4, -3, -2, -1, 0, 1, 2, 3, 4, 5, 6, 7], "r2SCAN_relaxations_in_the_small_cell": 905, "r2SCAN_relaxations_in_the_main_cell": 106, "HSE06_relaxations": 60}, "host_crystal": {"lattice": "relaxed in r²SCAN", "primitive_cell_Å": ["5.1540 0.0000 -0.0098", "0.0000 5.2256 0.0000", "-0.8618 0.0000 5.2606"], "atoms_Å": ["Zr 0.9036 0.2201 1.5249", "Zr 3.3885 5.0055 3.7259", "Zr 3.8195 2.8328 1.0956", "Zr 0.4727 2.3927 4.1552", "O -0.1904 3.8812 2.7459", "O 4.4826 1.3444 2.5049", "O 4.0516 1.2684 5.1352", "O 0.2405 3.9572 0.1156", "O 1.6574 0.8734 3.4432", "O 2.6348 4.3522 1.8076", "O 2.2039 3.4861 4.4379", "O 2.0883 1.7394 0.8129"], "static_permittivity_in_r2SCAN_xx_yy_zz": [22.5, 21.0, 16.8], "supercells": {"small": {"atoms": 72, "nearest_image_Å": 9.6}, "main": {"atoms": 144, "nearest_image_Å": 12.5, "matrix": [[-1, -2, -1], [1, -2, 1], [-2, 1, 1]], "k_point": [0.23, -0.23, 0.208]}, "large": {"atoms": 288, "nearest_image_Å": 16}}}, "notes_on_the_results": {"notes_with_values_in_HSE06_unless_they_name_another_method": ["Cl_O–O_i(+5) is simply an interstitial Cl, since the O has taken the site back, so its binding is the gain from that exchange.", "Cl_O–O_i(+5) has more bonds between the host's anions than at -1, so its further holes may be held by the rearranged host as much as by the defect.", "Cl_O–O_i(+5) fits a point charge poorly, so its correction may be off by 0.2 eV, by a rough estimate.", "Cl_O–O_i(+3) is simply an interstitial Cl, since the O has taken the site back, so its binding is the gain from that exchange.", "Cl_O–O_i(0) is simply an interstitial Cl, since the O has taken the site back, so its binding is the gain from that exchange.", "Cl_O(+3) has a state in which atoms of the host have joined or left their sites, which isn't counted, whether the host or a guest holds the further holes. It would lie under the less positive charges for a Fermi level below 0.82 eV. The state that is given lies 0.54 eV above it.", "Cl_O(+5) has a state in which atoms of the host have joined or left their sites, which isn't counted, whether the host or a guest holds the further holes. It would lie under the less positive charges for a Fermi level below 0.39 eV.", "In HSE06 the host traps a hole by itself, 0.17 eV from the band's edge, so a further one that a defect holds no more than 0.05 eV deeper isn't counted."]}, "run_times": ["search of many r²SCAN relaxations, four at a time, in the small cell, 18 runs (72 to 73 atoms): 730 to 1,826 s each on 16 vCPUs (AMD EPYC).", "r²SCAN relaxation, in the main cell, 107 runs: 39 to 443 s each on 8 vCPUs (AMD EPYC, Intel Xeon).", "HSE06 band edges, in the primitive cell (12 atoms): 15 s on 32 vCPUs (AMD EPYC).", "r²SCAN band edges, in the primitive cell, 2 runs (12 atoms): 4 to 33 s each on 32 vCPUs (AMD EPYC).", "HSE06 relaxation, in the main cell, 61 runs: 6 to 34 s each on one H100.", "r²SCAN relaxation, in the large cell, 7 runs: 4 to 9 s each on one H100.", "PBE0 relaxation, in the main cell, 7 runs: 6 to 11 s each on one H100.", "PBE0 band edges, in the primitive cell (12 atoms): 13 s on 32 vCPUs (AMD EPYC)."]}